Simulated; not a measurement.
{"formula": "LuAu4", "space_group": "I4/m", "property": "plasma frequency and Fermi velocity", "method": {"name": "r²SCAN", "program": "The DFT code and BoltzTraP2 26.3.1", "known_error": "In our tests on 28 metals, its plasma frequencies missed the measured ones by 13% in the median and were mostly too high, most of all in the magnets Fe and FeSn, at 1.7 and 2.6 times the measured."}, "notes": ["BoltzTraP2 interpolated the bands from 352 irreducible k-points. The sums over the Fermi surface are at 300 K, without spin–orbit coupling. The plasma frequency is Drude's, unscreened. All electrons are taken to have one mean free path λ, which isn't calculated. Correlations that make electrons heavier are left out."], "values": {"plasma_frequency_eV": 5.14, "rms_fermi_velocity_1e5_m_per_s": 8.26, "resistivity_times_mean_free_path_1e-16_ohm_m2": 16.6, "lowest_plasma_frequency_eV": 5.06, "highest_plasma_frequency_eV": 5.18, "resistivity_times_mean_free_path_along_best_axis_1e-16_ohm_m2": 16.0, "resistivity_times_mean_free_path_along_worst_axis_1e-16_ohm_m2": 16.9}, "structure": {"cell": {"a": 6.706, "c": 4.122}, "sites": [["Lu", "2a", 0, 0, 0], ["Au", "8h", 0.2, 0.3985, 0]], "relaxed_in": "r²SCAN", "starting_structure": "a calculated one from the Materials Project"}, "ground_state": {"method": "r²SCAN", "program": "dft", "energy_above_hull_meV_per_atom": 0, "magnetic_order": "none"}, "notes_on_the_results": {"notes": ["The plasma frequency is 5.18 eV in the ab plane and 5.06 along c, with a root mean square of 5.14. On their own k-mesh, these sums have 0.28 states per eV and atom at the Fermi level.", "The resistivity times λ is 16.9 × 10⁻¹⁶ Ω m² in the ab plane and 16.0 along c, with a harmonic mean of 16.6."]}, "run_times": {"this_property": ["r²SCAN single point with band energies, 3 runs (5 atoms, 500 k-points): from 16 s (bands at 112 k-points) to 26 s (bands at 320 k-points) on 4 vCPUs (AMD EPYC), summing to 63 s.", "BoltzTraP2, band interpolation and Boltzmann transport, 2 runs (5 atoms, 4 bands): 13 s (112 irreducible k-points) and 13 s (352 irreducible k-points) on 4 vCPUs (AMD EPYC).", "Together these used 5.9 vCPU-minutes."]}}